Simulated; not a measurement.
{"film": "amorphous In–Ga–Zn oxide (In:Ga:Zn = 5:1:3)", "defect": "one added H", "method": "Plane-wave PAW DFT in VASP 6.6.1, with the potentials In_d, Ga_d_GW, Zn, O and H, at 450 eV, in a periodic amorphous cell of about 72 metal atoms, made self-consistent at the one k-point (¼, ¼, ¼). Each run begins with a rough one in PBEsol, which in a charged cell gives a BRMIX warning, as it starts from neutral atoms. Every run is a single point at a structure that r²SCAN relaxed in our DFT code, in a cell that a learned potential had quenched. A defect's structure is a minimum from a search about one site. It needn't be the lowest there, nor its charge the stable one. The cell has one defect for about 100 O, and a uniform background cancels any charge. Its O are matched to the perfect film's by the least movement, which also names any vacant site, and a distance from the defect is from the nearest of that site and its H. r²SCAN and LAK are meta-GGAs, and HSE06 is a screened hybrid. A hyperfine coupling, as ESR or ENDOR sees it, is between the cell's one unpaired electron and a nucleus, with the atoms at rest, scalar relativity and no spin–orbit coupling. It has an isotropic (Fermi contact) part and a dipolar one, and its principal values include both. The core's polarisation is included for O, and left out for the metals. The nuclear g-factors are 5.586 for ¹H, −0.758 for ¹⁷O, 1.231 for ¹¹⁵In, 1.344 for ⁶⁹Ga and 0.350 for ⁶⁷Zn, from PySCF's table. An atom's spin is that within its own sphere, so the atoms' spins add up to less than one, and H's small sphere holds only about 37% of a neutral H atom's. The spread is the share of the atoms over which the spin lies, by the participation ratio of their spins' sizes. The pattern's standard deviation is that in field of all the ESR lines together, resolved splittings included, from the couplings of all the cell's In, Ga and H, taken as those isotopes, over all directions, at a g of 2 and in a much greater field. It isn't one line's width, and where one nucleus gives most of it, ESR may see separate lines. In, Ga and Zn count as bonded to O within 2.65, 2.35 and 2.5 Å, and to H within 2.45, 2.2 and 2.25, and H to O within 1.3.", "film's_making": "The film is modelled by 6 cubic, periodic and stoichiometric cells of 168 atoms, with no surface and no hydrogen of their own. A learned potential cooled each from a melt, at 10 K/ps from 1,900 to 700 K, at no pressure. 2 more of this film's cells were dropped for beginning to crystallise. r²SCAN relaxed the cells to zero pressure, though a cube keeps a shear stress of about 1 GPa, and aged them: it put a vacancy (neutral, and +2) or a proton at each O, or a hydride beside each metal atom, relaxed, undid that and relaxed again, and kept any form that was over 0.04 eV lower with no O–O or metal–metal bond. A wider search can still find lower ones. A sputtered or ALD film isn't made so, and its structure may differ.", "known_errors": "Such a form is almost never the stable one, and many sites have none. Of about 2,100, 99% lay over the mean of the two neighbouring charges in HSE06, and a neutral H atom by 1.7 to 3.2 eV. In eight small radicals in r²SCAN, each element's largest principal values were on average within 3% of those of PySCF with all electrons. In another, whose spin lies in a p orbital of O, r²SCAN's isotropic part there was 50% too large, and HSE06's 4%. At a Zn with spin in its d shell, the core's term that is left out can exceed the isotropic coupling. In six defects' cells in r²SCAN, four k-points moved the largest isotropic coupling by at most 3%, though in three the gap closed, so a larger cell, which wasn't tried, might not hold the electron so. LAK's and HSE06's values are at r²SCAN's structure, and would differ at their own. No second code has repeated a film.", "lab_check": "Against the largest principal values at ten nuclei, of interstitial Zn in ZnSe, H in CaF₂, muonium in MgO and the radicals ZnH, GaO and InO, HSE06's median miss was 5%, with eight within 30%, which passes our bars of 15% and three quarters. r²SCAN's was 5%, and LAK's 6%. But the only Ga and In among them, in GaO and InO, were 46 and 68% too small in HSE06, 30 and 44% in r²SCAN, and 10 and 12% in LAK. We found no measured coupling of a vacancy, or in a film.", "series": "Hyperfine couplings: added H atoms in amorphous In–Ga–Zn oxide (In:Ga:Zn = 5:1:3)", "cell": {"name": "cell 3, site 105", "atoms_with_no_defect": "In40 Ga8 Zn24 O96", "side_Å": 12.96, "film's_density_g/cm³": 6.31}, "charge": "0", "hydrogen_is": "H on metal", "atoms_within_4_Å_of_the_defect_or_described_below,_by_their_numbers_in_this_cell,_xyz_in_Å": "H 168: 0.00 0.00 0.00; Zn 66: -1.48 0.86 0.52; In 19: -0.57 -1.62 -0.94; O 87: 0.02 2.10 1.01; O 82: 1.77 0.61 -1.51; O 79: -2.19 -0.14 -1.00; O 110: 1.64 0.17 1.95; O 152: -0.32 -2.34 1.23; In 4: 2.03 1.74 0.25; Zn 70: 0.35 -1.19 2.61; O 105: -2.09 0.08 2.23; O 81: -0.27 -0.94 -3.05; O 86: 1.01 -3.04 -1.17; Zn 57: -1.97 0.12 -3.06; O 74: -2.66 2.48 0.55; Zn 55: 1.37 -3.40 0.69; In 18: 1.04 0.80 -3.51; In 23: 1.14 1.73 3.24; Ga 40: -1.00 3.64 0.82; Zn 60: 3.38 -0.56 1.92; O 142: -1.79 -3.18 -1.56; In 33: -4.40 -0.31 -1.14", "about_this_form": ["This form is a minimum in r²SCAN, but not in HSE06. Relaxing it in HSE06 in our DFT code led to another structure, with a move of 2.0 Å and a formation energy about 2.5 eV lower, whose highest electron lies in the conduction band. All values here, HSE06's included, are at r²SCAN's structure."], "electrons": "one fewer than O²⁻, OH⁻, H⁻ and H₂ need, as with a neutral H atom or a hole on O", "spin's_spread": {"r²SCAN": 0.048, "LAK": 0.048, "HSE06": 0.04}, "atom_with_the_most_spin_in_its_sphere": {"r²SCAN": "H 168", "LAK": "H 168", "HSE06": "H 168"}, "nuclei,_which_are_any_H_and_the_atoms_with_the_most_spin_or_contact_density": [{"nucleus": "¹H of atom 168", "spin_in_s,_p_and_d": {"r²SCAN": "0.185 0.001 0.000", "LAK": "0.184 0.001 0.000", "HSE06": "0.215 0.001 0.000"}, "isotropic_coupling_MHz": {"HSE06": 820}, "principal_values_MHz": {"HSE06": [816, 818, 825]}}, {"nucleus": "¹⁷O of atom 79", "neighbours_(and_how_many_O_each_metal_has)": "Zn at 1.95 Å (4 O), Zn at 2.08 Å (5 O), In at 2.20 Å (5 O), In at 2.22 Å (6 O)", "from_the_defect_Å": 2.41, "in_the_perfect_film": "Zn at 1.92 Å (4 O), Zn at 2.11 Å (5 O), In at 2.13 Å (5 O), In at 2.31 Å (6 O)", "moved_from_there_Å": 0.15, "spin_in_s,_p_and_d": {"r²SCAN": "0.005 0.146 0.000", "LAK": "0.006 0.153 0.000", "HSE06": "0.006 0.162 0.000"}, "isotropic_coupling_MHz": {"HSE06": -41}, "principal_values_MHz": {"HSE06": [-10, -10, -102]}}, {"nucleus": "¹⁷O of atom 87", "neighbours_(and_how_many_O_each_metal_has)": "Ga at 1.86 Å (5 O), Zn at 2.01 Å (4 O), In at 2.19 Å (6 O), In at 2.52 Å (6 O)", "in_the_perfect_film": "Ga at 1.86 Å (5 O), Zn at 2.00 Å (4 O), In at 2.17 Å (6 O), In at 2.54 Å (6 O)", "moved_from_there_Å": 0.06, "spin_in_s,_p_and_d": {"r²SCAN": "0.004 0.086 0.000", "LAK": "0.004 0.089 0.000", "HSE06": "0.004 0.085 0.000"}, "isotropic_coupling_MHz": {"HSE06": -28.9}, "principal_values_MHz": {"HSE06": [-12.3, -12.5, -61.8]}}, {"nucleus": "⁶⁷Zn of atom 66", "neighbours": "O at 1.95, 1.98, 2.00 and 2.01 Å; H at 1.79 Å; nearest metal Ga at 2.84 Å", "from_the_defect_Å": 1.79, "in_the_perfect_film": "O at 1.92, 1.95, 1.99 and 2.00 Å; nearest metal Ga at 2.82 Å", "moved_from_there_Å": 0.15, "spin_in_s,_p_and_d": {"r²SCAN": "-0.012 -0.007 0.081", "LAK": "-0.013 -0.009 0.088", "HSE06": "-0.012 -0.006 0.068"}, "isotropic_coupling_MHz": {"HSE06": -54.4}, "principal_values_MHz": {"HSE06": [-41.9, -52.0, -69.5]}}, {"nucleus": "¹¹⁵In of atom 19", "neighbours": "O at 2.07, 2.13, 2.20, 2.24 and 2.29 Å; H at 1.96 Å; nearest metal Zn at 3.02 Å", "from_the_defect_Å": 1.96, "in_the_perfect_film": "O at 2.08, 2.11, 2.13, 2.21 and 2.24 Å; nearest metal Zn at 3.06 Å", "moved_from_there_Å": 0.07, "spin_in_s,_p_and_d": {"r²SCAN": "-0.002 0.007 0.018", "LAK": "-0.002 0.007 0.017", "HSE06": "-0.004 0.008 0.020"}, "isotropic_coupling_MHz": {"HSE06": -124}, "principal_values_MHz": {"HSE06": [-72, -147, -151]}}, {"nucleus": "¹¹⁵In of atom 4", "neighbours": "O at 2.10, 2.18, 2.19, 2.20, 2.24 and 2.35 Å; nearest metal In at 3.12 Å", "from_the_defect_Å": 2.69, "in_the_perfect_film": "O at 2.11, 2.17, 2.19, 2.21, 2.27 and 2.32 Å; nearest metal In at 3.11 Å", "moved_from_there_Å": 0.06, "spin_in_s,_p_and_d": {"r²SCAN": "-0.002 -0.002 0.000", "LAK": "-0.003 -0.003 0.000", "HSE06": "-0.002 -0.002 -0.001"}, "isotropic_coupling_MHz": {"HSE06": -59.5}, "principal_values_MHz": {"HSE06": [-58.1, -59.5, -60.9]}}, {"nucleus": "¹¹⁵In of atom 33", "neighbours": "O at 2.11, 2.11, 2.18, 2.22, 2.24 and 2.28 Å; nearest metal Zn at 3.13 Å", "from_the_defect_Å": 4.56, "in_the_perfect_film": "O at 2.10, 2.10, 2.18, 2.24, 2.29 and 2.31 Å; nearest metal Zn at 3.10 Å", "moved_from_there_Å": 0.06, "spin_in_s,_p_and_d": {"r²SCAN": "-0.001 0.001 0.003", "LAK": "-0.001 0.001 0.003", "HSE06": "-0.001 0.002 0.003"}, "isotropic_coupling_MHz": {"HSE06": -39.4}, "principal_values_MHz": {"HSE06": [-30.4, -43.3, -44.5]}}], "ESR_pattern's_standard_deviation_mT": {"whole": {"r²SCAN": 17.0, "LAK": 16.1, "HSE06": 21.3}, "without_the_nucleus_that_adds_most": {"r²SCAN": 11.1, "LAK": 10.0, "HSE06": 15.5}}, "run_times": ["r²SCAN single point with spin, and hyperfine couplings, in VASP (169 atoms): 1,740 s on 16 vCPUs (Intel Xeon).", "LAK single point with spin, and hyperfine couplings, in VASP (169 atoms): 2,860 s on 16 vCPUs (AMD EPYC).", "HSE06 single point with spin, and hyperfine couplings, in VASP (169 atoms): 3,707 s on 32 vCPUs (AMD EPYC)."]}